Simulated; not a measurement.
{"formula": "Ba2Mn(OH)6", "space_group": "P2_1/c", "property": "orbital make-up of the electronic states", "method": {"name": "r²SCAN+U (U = 1.7 eV on Mn), with Löwdin's projections of the states", "program": "our DFT code", "known_error": "In our tests on eleven compounds of Cr to Ni, VASP's U, which acts on other orbitals than our DFT code's, gave the d states 1 to 9 points more of the valence edge, in one made the lowest empty state another band's, and moved the d states' centre up by up to 0.4 eV and the anion's p down by up to 0.6 in the five where those were compared, while another choice of orbitals often changes a share by 10 to 60% of itself."}, "notes": ["Our DFT code projects the states on free atoms' orbitals, made orthogonal by Löwdin's method, and our own script averages over energy, so counts and shares are approximate.", "A shell's centre is the mean energy of the middle 80% of its filled states, over all its element's atoms, and its marks are the means around their 10% and 90% points. Its count includes its share of the bonds, so a formally empty shell has one too.", "What a shell has below the lowest energy that is counted, as in the 2s bands of N, O and F, is left out, so its count can be short.", "Energies are from the valence-band top, and states are counted down to −12 eV, or −17 for Ba 5p. A shell may have gaps between its marks, so its centre is a mean and needn't be a level. Weight in a distant band can pull a mark far out, and the centre too.", "The U lowers the filled states of the shell that it acts on and raises the empty ones, so these figures depend on its size.", "The shares of the highest filled and the lowest empty state are means over any states that are degenerate with them. Those within 0.3 eV can differ, since a flatter band nearby can outweigh that state.", "The empty d shell of Ba is projected on for the shares, and not for the counts.", "The d shell of Ba is wide enough to take in part of the neighbours' states, so its weight in the filled states can be too high.", "These states are calculated without spin–orbit coupling, which would split Ba 5p.", "The remaining notes are on the crystal's structure and ground state.", "In our tests on oxides of divalent Mn or Ni, the gap in r²SCAN with a U was mostly too narrow, by up to 1.8 eV.", "r²SCAN+U can choose the wrong magnetic order, or give one to a crystal that really has none."], "caution": "Some of these results are doubtful; see the notes after them.", "structure": {"cell": {"a": 6.031, "b": 6.395, "c": 10.409, "beta": 124.83}, "sites": [["Ba", "4e", 0.27, 0.0619, 0.7467], ["Mn", "2a", 0, 0, 0], ["O", "4e", 0.1671, 0.0198, 0.2493], ["O", "4e", 0.2226, 0.7205, 0.0379], ["O", "4e", 0.3598, 0.2138, 0.0458], ["H", "4e", 0.3175, 0.5733, 0.8154], ["H", "4e", 0.3157, 0.7109, -0.0127], ["H", "4e", 0.284, 0.174, 0.4697]], "relaxed_in": "r²SCAN+U (U = 1.7 eV on Mn)", "starting_structure": "a measured one from the Crystallography Open Database"}, "values": {"filled_shells": {"Ba 5p": {"electrons_per_atom": 5.9, "centre_eV": -11.98, "lower_mark_eV": -12.2, "upper_mark_eV": -10.8}, "Mn 3d": {"electrons_per_atom": 5.2, "centre_eV": -2.52, "lower_mark_eV": -4.6, "upper_mark_eV": -0.4}, "O 2p": {"electrons_per_atom": 5.2, "centre_eV": -3.88, "lower_mark_eV": -6.9, "upper_mark_eV": -2.2}, "H 1s": {"electrons_per_atom": 0.3, "centre_eV": -6.7, "lower_mark_eV": -7.3, "upper_mark_eV": -5.5}}, "shares_within_0.3_eV_of_the_valence_band_top_percent": {"Mn 3d": 53, "O 2p": 40, "Ba 5d": 1, "H 1s": 1, "the rest": 5}, "shares_within_0.3_eV_of_the_conduction_band_bottom_percent": {"H 1s": 15, "O 2p": 6, "Ba 5d": 1, "Mn 3d": 1, "the rest": 77}, "shares_of_the_highest_filled_state_percent": {"Mn 3d": 53, "O 2p": 42, "Ba 5d": 1, "H 1s": 1, "the rest": 4}, "shares_of_the_lowest_empty_state_percent": {"H 1s": 14, "O 2p": 4, "Mn 3d": 1, "Ba 5d": 1, "the rest": 80}}, "ground_state": {"method": "r²SCAN+U", "program": "our DFT code", "energy_above_hull_meV_per_atom": 0, "magnetic_order": "antiferromagnetic"}, "notes_on_the_results": {"notes": ["The highest energy at which Ba 5p holds most of the states is −11.73 eV, and the next band begins 4.25 eV above that.", "The rest of the states lies in shells that aren't named, such as most elements' outer s, or in no orbital, as between the atoms. At the conduction-band bottom it is so large that the named shells are a poor description. Most metals' empty p shells aren't projected on, so their neighbours' counts and shares take in part of that weight."]}, "run_times": {"this_property": ["Our DFT code, r²SCAN+U single point with density of states, 2 runs (30 atoms, 48 k-points, 567-point k-mesh for the density of states, spin-polarised): 2.0 to 2.7 min each on 16 vCPUs (AMD EPYC).", "Of these, the runs added for the analysis of the shells (methods run: r²SCAN+U) used 32 vCPU-minutes.", "Of these, the runs added for the analysis of the band edges (methods run: r²SCAN+U) used 43 vCPU-minutes.", "A calculation may also rest on runs that weren't added for it."]}}